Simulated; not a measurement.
{"formula": "Ca2LaAg2", "space_group": "P4/mbm", "property": "electric field gradients and quadrupole couplings", "method": {"name": "r²SCAN", "program": "dft", "known_error": "In our tests on 74 crystals, 83 quadrupole couplings of various elements lay typically 10% from the measured ones, and within 25% four times in five, though small ones can be far off."}, "notes": ["The gradients are for atoms at rest. Vzz is the tensor's principal value of largest size. A coupling is the size of eQVzz/h, for the isotope's tabulated quadrupole moment Q (Stone, IAEA, INDC(NDS)-0833, 2021)."], "caution": "Some of these results are doubtful; see the notes after them.", "structure": {"cell": {"a": 8.009, "c": 4.586}, "sites": [["Ca", "4g", 0.1653, 0.6653, 0], ["La", "2b", 0, 0, 0.5], ["Ag", "4h", 0.376, 0.876, 0.5]], "relaxed_in": "r²SCAN", "starting_structure": "a calculated one from the Alexandria database"}, "values": {"sites": {"Ca": {"Vzz_1e21_V_per_m2": 1.67, "asymmetry": 0.74, "isotope": "43Ca", "quadrupole_coupling_size_MHz": 1.65, "highest_NQR_line_MHz": 0.333}, "La": {"Vzz_1e21_V_per_m2": 3.12, "asymmetry": 0.0, "Vzz_axis": "along c", "isotope": "139La", "quadrupole_coupling_size_MHz": 15.5, "highest_NQR_line_MHz": 3.33}, "Ag": {"Vzz_1e21_V_per_m2": 5.36, "asymmetry": 0.92}}}, "ground_state": {"method": "r²SCAN", "program": "dft", "energy_above_hull_meV_per_atom": 36, "magnetic_order": "none"}, "notes_on_the_results": {"notes": ["At Ca and Ag, a coarser mesh of k-points may change the gradient by up to a quarter, or by 0.04 × 10²¹ V/m² where it is small.", "Where the asymmetry is near 1, Vzz's sign and axis say little."]}, "run_times": {"this_property": ["r²SCAN single point with electric field gradients, 2 runs (10 atoms): 11 s (1,300 k-points) and 12 s (648 k-points) on 16 vCPUs (AMD EPYC)."]}}